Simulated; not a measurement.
{"reaction": "[WO₂F₄]²⁻ + e⁻ ⇌ [WO₂F₄]³⁻", "what": "Reduction of W(VI) with 4 × fluoride, at a net charge of −2, to W(V), with no proton", "ligand": {"name": "fluoride", "as_a_neutral_molecule": "HF", "SMILES_without_its_movable_protons,_and_with_its_donors_numbered": "[F-:1]"}, "about": "An equilibrium in water at 25 °C and infinite dilution, of the sort that decides what wet etches, cleans and polishes dissolve and keep in solution. A complex here has one central atom, and is given in its lowest form found, with whatever number of bound waters that has. Ions and ligands are crossed to fill series, so many of these species would really precipitate, polymerise or react further, or form too slowly to be seen, and none of that is considered.", "series": ["Reduction of M(VI) with 4 × fluoride, at a net charge of −2, to M(V), with no proton", "Reduction of W(VI) with 4 × L, at a net charge of −2, to W(V), with no proton", "Reduction of W(VI) with n × fluoride, at a net charge of −2, to W(V), with no proton", "Reduction of W(VI) with 4 × fluoride, at a net charge of q, to W(V), with no proton"], "method": {"solvent": "There are two models of the water, both inside a continuum. The fuller one gives each solute 12 explicit outer waters, beyond any that are bound to its centre. The other has no outer waters. The continuum has no hydrogen bonds, and hydrates small or highly charged ions too weakly, so without outer waters a reaction that neutralises charge is often too favourable by many powers of ten.", "structures": "The learned potential OrbMol-v2, with a cheap continuum and corrections from DFT, searched the number of bound waters, the donors, the protons' places, the shape and the conformation. The lowest forms were then relaxed in B3LYP-D4 by PySCF, in C-PCM water with SMD's radii, with def2-SVP on H to F, def2-TZVP on heavier atoms (less the main groups' f functions), and diffuse functions on N, chalcogens and halogens. They were ranked by their free energy in ωB97M-V, the main method, less 8 kJ/mol for each bound water, which is our estimate of its gain from outer waters. The lowest was given outer waters, as were any close second and any likely form with one or two more bound waters, which may last only among outer ones. The lowest of those was then taken, by that method and the potential's vibrations, or by DFT's own where those were in doubt. It's used in every method. The model with no outer waters uses the form from which that cluster was begun, which needn't be its own lowest. Except under its clusters, a species is described below as it is with no outer waters.", "outer_waters": "The learned potential searched about 250 arrangements of the outer waters on that form, and B3LYP-D4 relaxed the whole of the likeliest cluster in which the solute keeps its protons and ligands. Its vibrations are from one-sided differences of DFT's forces, less the potential's estimate of their anharmonic error. A solute X has the chemical potential of X(H₂O)₁₂, less that of (H₂O)₁₂ at a twelfth of the liquid's concentration. One minimum so stands for the liquid's many arrangements. Bound waters may come off as it relaxes, which leaves more than 12 outer ones, and those further ones are subtracted at water's own chemical potential. The solute's conformation isn't searched again among the waters, so it may keep an inner hydrogen bond that they would really open. A free ligand, or an ion with only water's ligands, usually has the mean of two or three independent searches. Any CCSD(T) value with outer waters is ωB97M-V's, plus what CCSD(T) changes in the reaction without them, in which each proton is for this counted as H₃O⁺ less H₂O. There is none if a species has another form among the waters.", "free_energies": "All methods share the terms for nuclear motion: a rigid rotor with B3LYP-D4's unscaled harmonic vibrations, from differences of its forces, with Grimme's free-rotor entropy for modes under about 100 cm⁻¹. Small imaginary wavenumbers, which waters' nearly free turns often give, count as real. The terms include the spin's multiplicity and the symmetry number, which for a complex and its clusters is that of its donors on the nearest ideal polyhedron, halved if it's chiral and its ligand isn't. A linear complex has the whole molecule's, if that is larger. Other forms, conformers and orbital degeneracy aren't counted. Solutes are at 1 mol/L, and water is the pure liquid.", "stand_ins": "So it searched again, with a closed-shell element standing in for the centre, for the forms and outer waters of [WO₂F₄]²⁻, and for the forms and outer waters of [WO₂F₄]³⁻. DFT relaxed both results with the real element, and the second was taken if it was clearly lower or a new form.", "energies": "Final energies are single points by PySCF, in the def2-TZVPD basis with density fitting, in SMD's continuum of water at 25 °C, with SMD18's radii for Br and I and at least 2 Å for each metal. Elements past Kr have def2's scalar-relativistic core potentials, and there is no other relativity, no spin–orbit coupling and no counterpoise correction. The second continuum is C-PCM, with 1.2 times the van der Waals radii (1.32 Å for H, and at least 2.4 Å for metals) and no surface tensions. The values in a vacuum are on the same structures. There most ions with two or more negative charges don't bind their last electrons, which only the basis holds in. Open shells are unrestricted. Several fillings of the centre's open shell were tried where its levels lie close.", "water": "With outer waters, a water molecule's chemical potential is the step from (H₂O)₁₂ to (H₂O)₁₃, by the means of about 16 searches of each. Without them, it's that of one molecule in the continuum, at 55.34 mol/L.", "protons": "With outer waters, the proton's chemical potential is calculated, as the step from (H₂O)₁₂ to H⁺(H₂O)₁₂. Without them it isn't calculated: its hydration free energy is −1112.5 kJ/mol, which Tissandier and colleagues derived from measurements (as given by Kelly, Cramer and Truhlar, J. Phys. Chem. B 111, 408).", "electrons": "The electron is at the standard hydrogen electrode, with H₂ gas at 1 bar calculated in the same method.", "properties": "Charges, spins and Wiberg's bond orders are of ωB97M-V's orbitals in SMD, in intrinsic atomic orbitals that are built on the free atoms' Hartree–Fock orbitals. The frontier levels are that calculation's too, where the lowest empty one is often a diffuse state, and the dipole is about the centre of mass.", "tests": "Of 464 species that were searched again with twice the starts, 13 came out over 14 kJ/mol lower with outer waters, which is 2.5 powers of ten in a constant, and 13 as much higher. The largest fall was 25 kJ/mol. Of 925 searches of outer waters on ions that had several, 1 ended over 25 kJ/mol above their middle one, or the lower of two. Such a stray is left out, but wouldn't be noticed in a complex with a ligand, which nearly always has only one. In 189 reactions with no outer waters, ωB97M-V/def2-QZVPPD was 2.9 kJ/mol from the main method on average (4.2% of their free energies' mean size). In 189 reactions with no outer waters, ωB97M-V by Psi4 was 0.9 kJ/mol from the main method on average (1.3% of their free energies' mean size).", "runs": "The runs below include those on rival forms, whose warnings needn't apply to the forms that are used."}, "results": [{"model": "with 12 outer waters", "equation": "[WO₂F₄]²⁻ + e⁻ ⇌ [WO₂F₄]³⁻", "known_error": "Against 76 potentials that were measured, or follow from measured constants, ωB97M-V's values with 12 outer waters were 0.20 V off on average (34% of their mean size), with a mean error of +0.12. The other methods' average misses were: PBE0-D3(BJ) 0.19, r²SCAN-D4 0.31, CCSD(T) 0.08 (on 12). Between like-charged cases that differ only in the ion or the ligand, the 104 changes were off by 35% of their measured mean size, and 96% of the 83 of 0.2 V or more had the right sign. Within one oxidation state, the 46 changes were off by 14% of their measured mean size, and 100% of the 35 of 0.2 V or more had the right sign. The check of ωB97M-V, whose marks were 0.3 V, 50% and 85%, was passed. Too few have this case's charges or this ion or this ligand to give an error for those.", "scatter": "Independent searches of one solute's outer waters scatter by about 6 kJ/mol, which here is a standard deviation of about 0.08 in the value.", "standard potential against the hydrogen electrode, in V": {"ωB97M-V": -1.23, "PBE0-D3(BJ)": -1.28, "r²SCAN-D4": -1.47}, "agreement": "The 3 methods agree in sign, and span 0.24, or 20% of ωB97M-V's value. They share the structures and the model of the water, whose errors aren't in that spread."}, {"model": "with no outer waters", "equation": "[WO₂F₄]²⁻ + e⁻ ⇌ [WO₂F₄]³⁻", "known_error": "Against 76 potentials that were measured, or follow from measured constants, ωB97M-V's values with no outer waters were 0.47 V off on average (83% of their mean size), with a mean error of +0.43. The other methods' average misses were: PBE0-D3(BJ) 0.36, r²SCAN-D4 0.27, LC-ωPBE-D3(BJ) 0.44, CCSD(T) 0.29 (on 12). Between like-charged cases that differ only in the ion or the ligand, the 104 changes were off by 29% of their measured mean size, and 99% of the 83 of 0.2 V or more had the right sign. Within one oxidation state, the 46 changes were off by 18% of their measured mean size, and 100% of the 35 of 0.2 V or more had the right sign. The check of ωB97M-V, whose marks were 0.3 V, 50% and 85%, was missed. Too few have this case's charges or this ion or this ligand to give an error for those.", "standard potential against the hydrogen electrode, in V": {"ωB97M-V": -1.89, "PBE0-D3(BJ)": -2.16, "r²SCAN-D4": -2.37, "LC-ωPBE-D3(BJ)": -2.01}, "agreement": "The 4 methods agree in sign, and span 0.48, or 25% of ωB97M-V's value. They share the structures and the model of the water, whose errors aren't in that spread.", "in_another_continuum": {"ωB97M-V in C-PCM": -2.22}}], "free_energy's_parts_kJ_per_mol, with H₂ as the reductant": {"ωB97M-V energy in a vacuum": 2386.3, "ωB97M-V SMD solvation": -1066.3, "the protons' cited hydration": -1112.5, "B3LYP-D4 nuclear motion, with spin and symmetry": -25.1, "total with no outer waters": 182.4, "ωB97M-V change to the model with outer waters": -63.2, "total with 12 outer waters": 119.1}, "species": [{"species": "[WO₂F₄]²⁻", "spin": "singlet", "coordination_number": 6, "shape": "octahedral", "opposite_each_other": ["F and F", "F and O", "F and O"], "bonds_to_the_centre": [{"donor": "F", "B3LYP-D4_lengths_Å": [1.947, 1.948, 2.044, 2.044], "ωB97M-V_bond_orders": [0.57, 0.57, 0.41, 0.41]}, {"donor": "O", "B3LYP-D4_lengths_Å": [1.754, 1.754], "ωB97M-V_bond_orders": [1.58, 1.58]}], "ωB97M-V_charges_e": {"W": 2.19, "F, on average": -0.65, "O, on average": -0.8}, "ωB97M-V_levels_eV": {"highest filled": -10.14, "lowest empty": 0.99}, "ωB97M-V_dipole_D": 1.19, "ωB97M-V_SMD_solvation_energy_kJ_per_mol": -853.6, "B3LYP-D4_zero_point_energy_kJ_per_mol": 35.2, "symmetry_number": 2, "searched": {"relaxations by the learned potential": 704, "constitutions ranked by DFT": 14, "forms that DFT began to relax": 16}, "B3LYP-D4_harmonic_wavenumbers_cm⁻¹": "128 171 194 228 247 272 292 295 364 409 438 523 547 844 932", "B3LYP-D4_atoms_Å": "W 0.000 0.000 0.000; F -1.720 0.811 0.422; F 0.499 0.617 1.883; F 1.906 -0.370 -0.156; F 0.574 1.932 -0.343; O -0.415 -1.584 0.629; O -0.340 -0.204 -1.709", "its_clusters_with_outer_waters": [{"hydrogen_bonds_given_to_the_outer_waters": 0, "hydrogen_bonds_taken_from_them": 8, "ωB97M-V_charge_on_them_e": -0.39, "B3LYP-D4_bonds_to_the_centre_Å": {"F": [1.922, 1.948, 2.067, 2.074], "O": [1.743, 1.753]}, "ωB97M-V_chemical_potential_less_that_with_no_outer_waters_kJ_per_mol": -8.4}], "the_first_cluster's_B3LYP-D4_atoms_Å": "W 0.000 0.000 0.000; F -1.866 -0.177 -0.422; F -0.742 0.204 1.926; F 1.663 0.613 0.809; F -0.441 2.018 0.089; O 0.312 -1.698 0.302; O 0.534 0.187 -1.649; O -1.587 4.434 -2.471; H -2.120 4.020 -1.747; H -1.048 5.107 -2.029; O 2.330 2.004 3.078; H 2.289 1.518 2.231; H 3.262 2.242 3.199; O 0.280 3.708 2.131; H 0.080 3.174 1.334; H 1.050 3.250 2.531; O -3.558 -1.517 2.538; H -4.381 -2.020 2.620; H -2.902 -2.167 2.185; O -1.703 -3.297 1.538; H -1.207 -3.692 2.294; H -1.030 -2.759 1.074; O 0.839 -0.181 4.108; H 0.177 -0.048 3.396; H 1.462 0.561 3.966; O 0.077 2.374 -3.451; H -0.495 3.061 -3.042; H 0.193 1.680 -2.773; O 1.712 -2.420 2.719; H 1.295 -2.221 1.856; H 1.499 -1.627 3.267; O -0.097 -4.279 3.595; H 0.609 -3.624 3.354; H -0.413 -3.996 4.466; O -2.886 2.978 -0.577; H -2.049 2.553 -0.294; H -3.319 3.248 0.266; O -3.985 3.487 1.918; H -3.990 4.416 2.191; H -3.245 3.072 2.434; O -1.883 2.338 3.234; H -1.633 1.506 2.781; H -1.141 2.937 2.986"}, {"species": "[WO₂F₄]³⁻", "spin": "doublet", "spins_tried": ["doublet"], "ωB97M-V_⟨S²⟩": 0.752, "coordination_number": 6, "shape": "distorted octahedral", "opposite_each_other": ["F and F", "F and O", "F and O"], "bonds_to_the_centre": [{"donor": "F", "B3LYP-D4_lengths_Å": [2.036, 2.037, 2.114, 2.116], "ωB97M-V_bond_orders": [0.46, 0.46, 0.36, 0.35]}, {"donor": "O", "B3LYP-D4_lengths_Å": [1.809, 1.811], "ωB97M-V_bond_orders": [1.37, 1.36]}], "ωB97M-V_charges_e": {"W": 1.93, "F, on average": -0.72, "O, on average": -1.02}, "ωB97M-V_spin_on_the_centre": 0.85, "ωB97M-V_levels_eV": {"highest filled": -5.626, "lowest empty": 1.236}, "ωB97M-V_dipole_D": 0.42, "ωB97M-V_SMD_solvation_energy_kJ_per_mol": -1920.0, "B3LYP-D4_zero_point_energy_kJ_per_mol": 30.0, "symmetry_number": 2, "searched": {"relaxations by the learned potential": 352, "constitutions ranked by DFT": 4, "forms that DFT began to relax": 12}, "B3LYP-D4_harmonic_wavenumbers_cm⁻¹": "138 151 168 195 232 252 262 281 326 327 384 427 460 578 832", "B3LYP-D4_atoms_Å": "W 0.000 0.000 0.000; F -0.282 -1.793 1.088; F 2.002 -0.366 0.073; F 0.129 0.619 2.017; F -2.011 0.293 0.130; O 0.278 1.732 -0.450; O -0.183 -0.996 -1.499", "its_clusters_with_outer_waters": [{"hydrogen_bonds_given_to_the_outer_waters": 0, "hydrogen_bonds_taken_from_them": 12, "ωB97M-V_charge_on_them_e": -0.79, "B3LYP-D4_bonds_to_the_centre_Å": {"F": [2.011, 2.034, 2.078, 2.133], "O": [1.786, 1.838]}, "ωB97M-V_chemical_potential_less_that_with_no_outer_waters_kJ_per_mol": -78.7}], "the_first_cluster's_B3LYP-D4_atoms_Å": "W 0.000 0.000 0.000; F -0.387 -0.989 1.850; F 1.935 -0.611 0.129; F 0.446 1.458 1.411; F -1.919 0.594 0.088; O 0.389 1.173 -1.290; O -0.460 -1.609 -0.760; O 0.402 4.944 0.862; H 0.384 5.890 0.656; H 0.012 4.509 0.065; O -0.700 3.643 -1.314; H -0.295 2.736 -1.328; H -0.442 4.043 -2.158; O -3.272 -0.002 -2.203; H -3.279 -0.968 -2.031; H -2.855 0.344 -1.384; O -0.160 0.873 3.944; H 0.100 1.236 3.066; H -0.400 -0.034 3.689; O 0.893 -3.341 2.316; H 0.976 -3.649 1.384; H 0.383 -2.506 2.222; O -0.958 0.682 -3.682; H -0.420 0.917 -2.891; H -1.819 0.420 -3.285; O 0.928 -3.871 -0.431; H 0.381 -3.044 -0.553; H 1.761 -3.645 -0.877; O 2.781 -1.983 -2.120; H 1.968 -1.931 -2.669; H 2.544 -1.483 -1.312; O 0.222 -1.900 -3.366; H -0.104 -1.043 -3.712; H -0.066 -1.856 -2.418; O -2.873 -2.566 -1.083; H -2.807 -3.433 -1.509; H -1.925 -2.240 -0.986; O 3.205 -1.724 2.292; H 2.858 -1.219 1.530; H 2.492 -2.385 2.436; O -2.764 -2.391 1.787; H -2.907 -2.531 0.828; H -1.924 -1.887 1.827"}], "run_times": ["a search by a learned potential (OrbMol-v2, with a cheap continuum), with single points by B3LYP-D4 in C-PCM water in PySCF, 2 runs (3 to 10 atoms): 18 to 54 s each on 8 vCPUs (AMD EPYC).", "relaxation of the likeliest forms by B3LYP-D4 in C-PCM water, in PySCF, 3 runs (3 to 7 atoms): 17 to 136 s each on 4 vCPUs (AMD EPYC).", "a search by a learned potential (OrbMol-v2, with a cheap continuum), with single points and forces by B3LYP-D4 in C-PCM water in PySCF, 2 runs (10 to 13 atoms): 111 to 147 s each on 8 vCPUs (AMD EPYC).", "relaxation of the likeliest forms by B3LYP-D4 in C-PCM water, in PySCF, 4 runs (10 atoms): 94 to 237 s each on 8 vCPUs (AMD EPYC).", "a search by a learned potential (OrbMol-v2, with a cheap continuum and a closed-shell stand-in for the centre), with single points by B3LYP-D4 in C-PCM water in PySCF (10 atoms): 68 s on 8 vCPUs (AMD EPYC).", "a search by a learned potential (OrbMol-v2, with a cheap continuum and a closed-shell stand-in for the centre), with single points and forces by B3LYP-D4 in C-PCM water in PySCF, 2 runs (10 atoms): 103 to 106 s each on 8 vCPUs (AMD EPYC, Intel Xeon).", "vibrations by B3LYP-D4 in C-PCM water, in PySCF, 4 runs (2 to 7 atoms): 5 to 163 s each on 4 vCPUs (AMD EPYC).", "def2-TZVPD single points in PySCF, in four functionals in SMD water, and in ωB97M-V also in C-PCM and a vacuum, 5 runs (2 to 7 atoms): 5 to 294 s each on 4 vCPUs (AMD EPYC).", "a search for forms with more bound waters by a learned potential (OrbMol-v2, with a cheap continuum), with single points by B3LYP-D4 in C-PCM water in PySCF (10 atoms): 29 s on 8 vCPUs (AMD EPYC).", "a search of outer waters by a learned potential (OrbMol-v2, with a cheap continuum), 2 runs (43 atoms): 528 to 790 s each on 32 vCPUs (AMD EPYC, Intel Xeon).", "relaxation with outer waters by B3LYP-D4 in C-PCM water, in PySCF, 4 runs (43 atoms): 989 to 2,536 s each on 16 vCPUs (AMD EPYC, Intel Xeon).", "a search of outer waters by a learned potential (OrbMol-v2, with a cheap continuum), with a closed-shell stand-in for the centre, 2 runs (43 atoms): 739 to 893 s each on 32 vCPUs (AMD EPYC).", "vibrations with outer waters by B3LYP-D4 in C-PCM water, in PySCF, 3 runs (43 atoms): 1,429 to 2,179 s each on 32 vCPUs (AMD EPYC, Intel Xeon).", "def2-TZVPD single points in PySCF, in three functionals in SMD water, 2 runs (43 atoms): 823 to 1,016 s each on 16 vCPUs (AMD EPYC, Intel Xeon).", "relaxation by B3LYP-D4 in C-PCM water, in PySCF (2 atoms): 17 s on 4 vCPUs (AMD EPYC)."]}